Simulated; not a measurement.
{"formula": "Ir4Cu2B3", "space_group": "Amm2", "property": "Bader charges", "method": {"name": "r²SCAN, with Bader's analysis of the density", "program": "our DFT code", "known_error": "In our tests on over 100 crystals, our DFT code's and VASP's mean charges of an element differed by 0.01 e in the median, and by about 0.3 e at most, in perchlorates, where our DFT code's match a calculation with all the electrons."}, "notes": ["Sites are numbered by element in the order of the structure's list, and are given only where an element's atoms differ by 0.05 e or more.", "A Bader charge is not an oxidation state: in a salt it's usually smaller, and in an alloy it also counts how the atoms share the space.", "Our own script averages the atoms' charges, and gives any maximum of the density on a bond between two like atoms of a non-metal or metalloid to those atoms.", "Electrons between the atoms, as in an electride, count as an atom's unless the density has a maximum there.", "The values leave out spin–orbit coupling."], "values": {"mean_charges_e": {"Ir": -0.3, "Cu": 0.18, "B": 0.28}, "charges_of_unlike_sites_e": {"Ir1": -0.19, "Ir2": -0.39, "Ir3": -0.22, "Ir4": -0.4}, "mean_basin_volumes_Å3": {"Ir": 15.3, "Cu": 10.9, "B": 6.0}}, "structure": {"cell": {"a": 2.802, "b": 2.834, "c": 25.49}, "sites": [["Ir", "2a", 0, 0, 0], ["Ir", "2a", 0, 0, 0.4004], ["Ir", "2b", 0.5, 0, 0.1009], ["Ir", "2b", 0.5, 0, 0.7027], ["Cu", "2a", 0, 0, 0.2742], ["Cu", "2b", 0.5, 0, 0.8298], ["B", "2a", 0, 0, 0.1693], ["B", "2a", 0, 0, 0.5613], ["B", "2b", 0.5, 0, 0.9362]], "relaxed_in": "r²SCAN", "starting_structure": "a calculated one from the Materials Project"}, "ground_state": {"method": "r²SCAN", "program": "our DFT code", "energy_above_hull_meV_per_atom": 1, "magnetic_order": "none"}, "run_times": {"this_property": ["Our DFT code, r²SCAN single point with Bader charges (9 atoms, 864 k-points): 69 s on 4 vCPUs (Intel Xeon)."]}}